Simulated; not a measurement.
{"formula": "Pb2O3", "space_group": "P2_1/c", "property": "point defect", "of": {"defect": "Pb vacancy", "site": ["Pb", "4e", 0.3876, 0.7423, 0.8499]}, "method": {"name": "HSE06 supercell at one k-point, with the atoms held where r²SCAN left them after a search in PBEsol, and corrected for its size", "program": "VASP 6.6.1, with our DFT code for the band gap and the permittivities, and pydefect 0.10.1 for the correction", "known_error": "This sort of defect wasn't checked systematically, but donors' levels deeper than 0.1 eV were 0.3 eV from measured ones on average, and anion vacancies' 0.5 eV."}, "notes": ["Only the nearest neighbours are listed, so longer bonds may be left out.", "The remaining notes are on the crystal's structure and ground state.", "The gap in r²SCAN is typically 20 to 30% too narrow, by our tests."], "caution": "Some of these results are doubtful; see the notes after them.", "values": {"host_band_gap_eV": 2.0, "stable_charges": null, "transition_levels": [{"charges": "+2/0", "above_valence_band_eV": null, "below_conduction_band_eV": null}, {"charges": "0/-2", "above_valence_band_eV": null, "below_conduction_band_eV": null}]}, "structure": {"cell": {"a": 7.601, "b": 5.673, "c": 7.879, "beta": 113.02}, "sites": [["Pb", "4e", 0.0871, 0.2457, 0.1165], ["Pb", "4e", 0.3876, 0.7423, 0.8499], ["O", "4e", 0.0629, 0.0697, 0.3584], ["O", "4e", 0.1907, 0.5899, 0.551], ["O", "4e", 0.3677, 0.1272, 0.7621]], "relaxed_in": "r²SCAN", "starting_structure": "a calculated one from the Materials Project"}, "ground_state": {"method": "r²SCAN", "program": "our DFT code", "energy_above_hull_meV_per_atom": 9, "magnetic_order": "none"}, "notes_on_the_results": {"notes": ["From another starting structure this defect rearranged the whole cell, so a lower form exists, its energies are upper limits, and its levels may be wrong.", "Charges from +2 to −2 were calculated, in a supercell of 60 atoms whose images lie 9.5 Å apart. There, at one mean-value k-point, away from Γ, VASP relaxed 17 defect structures with PBEsol, and then, with r²SCAN, the best at each charge that the defect held. A relaxation stops, often at its first step in the second functional, once it is predicted to gain under 4 meV more in the first or 8 meV in the second, and that gain is counted. One that runs out of steps may have up to 50 meV left. The size correction (after Kumagai and Oba) uses a static permittivity of 21 to 34 by axis. Of two sites it is on the one that is lowest at a charge of 0, by 1.25 eV in PBEsol. Its other charges were started only there, and on another site its levels may differ.", "VASP then ran HSE06 on three of the defect's structures and on the perfect cell, with the atoms held. Those are the states that were stable in r²SCAN or might become so, and the hybrid hasn't tested any other charge. The valence-band top is the perfect cell's highest level, moved by r²SCAN's step from its k-point to the true top, and the gap of 2.0 eV is HSE06's by our DFT code. These values leave out spin–orbit coupling, which narrows the ground state's gap by 0.02 eV.", "The study in r²SCAN has these doubts. At a charge of +2, but for the move of the valence-band top to HSE06's, holes are bound hardly more deeply than in the perfect crystal, if at all, and may lie on the host. So that charge isn't counted. Two or more of the vacancy's holes can bond the anions around it in many ways, and the search began from few of those. In our tests on cations' vacancies a wider one lowered some states by over 1 eV, and changed the stable charges of 25 of 38, mostly by adding a positive one low in the gap. So at the charges that hold that many holes the energy may be too high, and a stable charge or a level may be missing or wrong. Whether a charge more positive than 0 is stable isn't known, since that turns on an energy that this method can't give. The hybrid ran only on its structures, so a level beside a charge of +2 isn't settled here either.", "As the Fermi level rises through the gap, the defect's charge seems to go from +2 to 0, then −2. (+2/0) isn't settled: at a charge of +1, its electron might trap itself in so polar a crystal, and no distortion that would trap it was calculated. Whatever that state's energy, the charges +2 and 0 cross 0.43 eV above the valence-band top and 1.56 eV below the conduction-band bottom. The charge of 0 may not be stable at all, since the state at a charge of +1 may lie lower. (0/−2) isn't settled: at a charge of −1, its hole might trap itself in so polar a crystal, and no distortion that would trap it was calculated. Whatever that state's energy, the charges 0 and −2 cross 0.73 eV above the valence-band top and 1.26 eV below the conduction-band bottom. The charge of 0 may not be stable at all, since the state at a charge of −1 may lie lower.", "Counting from the valence-band top, the study from r²SCAN's energies, in the same gap, has (+2/0) unsettled at 0.54 eV; (0/−2) unsettled at 0.80 eV. Not all of that study's levels are settled.", "At a charge of 0, its 4 nearest O (at first 2.28 to 2.74 Å away) move by up to 0.6 Å outwards. At a charge of −2, its 4 nearest O (at first 2.28 to 2.74 Å away) move by up to 0.5 Å outwards. At a charge of +2, one O atom nearby moves 1.0 Å away from the site, and then has 2 Pb at 2.11 to 2.28 Å, while 2 other O atoms move 0.6 Å.", "The remark that a lower form exists rests on a run at a charge of +4, beyond the charges that were calculated here. So a further charge may be stable, but that doesn't show a lower form at any of these.", "The remaining notes are on the crystal's structure and ground state.", "Learned potentials relaxed some other structures of this formula and put them higher, and DFT didn't calculate them, so one may still be lower."]}, "run_times": {"this_property": ["Our DFT code, r²SCAN single point (20 atoms, 36 k-points): 13 s on 4 vCPUs (AMD EPYC).", "Our DFT code, HSE06 single point with band energies (20 atoms, 75 k-points, bands at 2 k-points): 4.9 min on 16 vCPUs (AMD EPYC).", "Our DFT code, r²SCAN single point with band energies (20 atoms, 75 k-points, bands at 4 k-points): 28 s on 4 vCPUs (AMD EPYC).", "Our DFT code, r²SCAN DFPT Γ-point phonons, permittivity and Born charges with their ground state (20 atoms, 60 k-points, further k-points of its own for the field's response): 88 s on 16 vCPUs (AMD EPYC).", "pydefect, finite-size charge corrections, 18 runs: 2 s each on 4 vCPUs (AMD EPYC), summing to 36 s.", "Its runs, timed or not, include those on the perfect crystal, and the semilocal search for the defect's structures."]}}